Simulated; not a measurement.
{"formula": "BaRhAl2", "space_group": "Pnma", "property": "electric field gradients and quadrupole couplings", "method": {"name": "r²SCAN", "program": "dft", "known_error": "In our tests on 74 crystals, 83 quadrupole couplings of various elements lay typically 10% from the measured ones, and within 25% four times in five, though small ones can be far off."}, "notes": ["The gradients are for atoms at rest. Vzz is the tensor's principal value of largest size. A coupling is the size of eQVzz/h, for the isotope's tabulated quadrupole moment Q (Stone, IAEA, INDC(NDS)-0833, 2021). A site's number counts its element's sites in the structure's order."], "caution": "The crystal's structure or ground state is in some doubt; see the notes after the results.", "structure": {"cell": {"a": 16.099, "b": 7.132, "c": 6.34}, "sites": [["Ba", "4c", 0.095, 0.25, 0.352], ["Ba", "4c", 0.3672, 0.25, 1.0084], ["Rh", "4c", 0.1954, 0.25, 0.7759], ["Rh", "4c", 0.4297, 0.25, 0.541], ["Al", "8d", 0.0595, 0.0652, 0.87], ["Al", "8d", 0.2065, 0.5578, 1.0125]], "relaxed_in": "r²SCAN", "starting_structure": "a guess, made by putting other elements into a known structure and scaling its cell"}, "values": {"sites": {"Ba1": {"Vzz_1e21_V_per_m2": -16.1, "asymmetry": 0.25, "isotope": "137Ba", "quadrupole_coupling_size_MHz": 92.0, "highest_NQR_line_MHz": 46.5}, "Ba2": {"Vzz_1e21_V_per_m2": -15.9, "asymmetry": 0.2, "isotope": "137Ba", "quadrupole_coupling_size_MHz": 90.8, "highest_NQR_line_MHz": 45.7}, "Rh1": {"Vzz_1e21_V_per_m2": 7.37, "asymmetry": 0.49}, "Rh2": {"Vzz_1e21_V_per_m2": 9.12, "asymmetry": 0.16}, "Al1": {"Vzz_1e21_V_per_m2": 3.27, "asymmetry": 0.49, "Vzz_axis": "at 81° to its shortest bond (to Rh)", "isotope": "27Al", "quadrupole_coupling_size_MHz": 11.6, "highest_NQR_line_MHz": 3.33}, "Al2": {"Vzz_1e21_V_per_m2": 3.78, "asymmetry": 0.05, "Vzz_axis": "at 87° to its shortest bond (to Rh)", "isotope": "27Al", "quadrupole_coupling_size_MHz": 13.4, "highest_NQR_line_MHz": 4.02}}}, "ground_state": {"method": "r²SCAN", "program": "dft", "energy_above_hull_meV_per_atom": 133, "magnetic_order": "none"}, "notes_on_the_results": {"notes": ["By Löwdin's projections, Al1's p orbital along the axis of Vzz holds 0.66 electrons, and the two across it 0.74 each on average; Al2's p orbital along the axis of Vzz holds 0.59 electrons, and the two across it 0.76 each on average. These counts move charge from anions to cations, so they compare only between sites with like neighbours, and to about 0.03 electron. In our tests an imbalance of under 0.2 electron followed the gradient poorly.", "At Ba1, Ba2, Rh1 and Rh2, a coarser mesh of k-points may change the gradient by up to a quarter, or by 0.04 × 10²¹ V/m² where it is small.", "The remaining notes are on the crystal's structure and ground state.", "The crystal's relaxation moved far from the starting structure.", "Another structure of this formula, one built by analogy with a form of BaRhIn₂, in space group Cmcm, lies 72 meV per atom below the crystal."]}, "run_times": {"this_property": ["r²SCAN single point with electric field gradients, 2 runs (32 atoms): 20 s (168 k-points) and 26 s (80 k-points) on 16 vCPUs.", "r²SCAN single point (32 atoms, 120 k-points): 51 s on 16 vCPUs (Intel Xeon).", "Together these used 26 vCPU-minutes."]}}